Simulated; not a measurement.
{"formula": "BaSrAuAs", "space_group": "F-43m", "property": "large polarons", "method": {"name": "r²SCAN+rVV10, by Fröhlich's model and Feynman's solution of it, from the band masses, the Born charges and the vibrations at Γ, with the response to a field in r²SCAN", "program": "dft", "known_error": "In our tests on six simple semiconductors and halides, the electrons' coupling lay within 20% of the value that follows from measurements in five (listed by Devreese, arXiv:cond-mat/0004497) and was half of it in CuCl (whose measured phonon we took from memory), and holes, edges of d or f bands and compounds of Pb, Bi or Po weren't tested."}, "notes": ["Spin–orbit coupling is left out. Where an edge is made of the levels of Au or As, other than s levels, it can change that carrier's mass severalfold, and the other values change with the mass.", "Masses are in electron masses, at the polar phonons' energy from each band edge, and α is the Fröhlich coupling. The model leaves out short-range forces, which can trap a carrier whatever its α.", "Here k is in the reciprocal vectors of the cell that is given."], "caution": "Some of these results are doubtful; see the notes after them.", "structure": {"cell": {"a": 7.752}, "sites": [["Ba", "4a", 0, 0, 0], ["Sr", "4b", 0.5, 0.5, 0.5], ["Au", "4c", 0.25, 0.25, 0.25], ["As", "4d", 0.75, 0.75, 0.75]], "relaxed_in": "r²SCAN+rVV10", "starting_structure": "a calculated one from the Alexandria database"}, "values": {"electron_frohlich_coupling": 0.344, "electron_polaron_binding_meV": 6.7, "electron_polaron_mass_m_e": 0.17, "hole_frohlich_coupling": null, "hole_polaron_binding_meV": null, "hole_polaron_mass_m_e": null, "mean_longitudinal_polar_phonon_meV": 19}, "ground_state": {"method": "r²SCAN+rVV10", "program": "dft", "energy_above_hull_meV_per_atom": 44, "magnetic_order": "none"}, "notes_on_the_results": {"notes": ["ε∞ is 16.52 and ε₀ is 30.8, and 1/ε∞ − 1/ε₀, as a mean over directions, is 0.0281. The longitudinal polar modes that screen most lie at about 19 meV.", "Electrons, at a point near k = (0.44, 0, 0): the conductivity mass is 0.16, and α uses ⟨√m⟩² = 0.21. Summed over the polar modes, α is 0.34, and with a mean phonon of 19 meV the length √(ħ/2mω) is 30.5 Å. The polaron is bound by 6.7 meV, and its mass is 0.17. With the band's anisotropy, the coupling adds to the polaron's mass, to first order, as α = 0.48 would in a round band. By direction and band, the masses run from about 0.062 to 0.53 or more, so one mass stands for them only roughly.", "Holes, at L: the conductivity mass is 0.45, and α uses ⟨√m⟩² = 0.39. Summed over the polar modes, α is 0.47, and with a mean phonon of 19 meV the length √(ħ/2mω) is 22.4 Å. The polaron is bound by 9.1 meV, and its mass is 0.50. With the band's anisotropy, the coupling adds to the polaron's mass, to first order, as α = 0.69 would in a round band. By direction and band, the masses run from about 0.16 to 53 or more, so one mass stands for them only roughly. The conductivity mass and the polaron's mass are unsure, since they depend on how the band is interpolated and averaged between the calculated directions. None of these numbers for the holes counts as a value, since in some directions their band turns back short of the energy at which its mass is fitted, so that the fitted masses jump from one direction to the next.", "Each band within 0.12 eV of an edge is calculated out to 0.4 Å⁻¹ from it, and interpolated smoothly between the calculated directions. The conductivity mass is from the carriers' mean squared speed in those bands, by Boltzmann's weights. Their kT is set to two fifths of the phonons' energy, so that a parabolic band's current would be carried at that energy.", "For the coupling and the range of masses, a band is taken as a parabola in each direction, which understates α and the polaron's mass where it flattens further out. Where it doesn't reach the phonons' energy, the parabola is fitted where it comes nearest to that, and is rough. In the coupling, a split-off band counts by its Boltzmann factor at 300 K, or is left out if it's over 0.04 eV away and flat in some direction. A polaron's mass is the conductivity mass times the factor that Feynman's whole solution gives for the ellipsoid that best fits its band.", "With so narrow a calculated gap, ε∞ and a light band's mass can be far off, and the polarons' values with them.", "The remaining notes are on the crystal's structure and ground state.", "At its size, the gap in r²SCAN+rVV10 is typically 20 to 40% too narrow, by our tests, and can be under half the real one."]}, "run_times": {"this_property": ["r²SCAN+rVV10 finite-difference Γ-point phonons with their ground state (4 atoms, 6×6×6 k-mesh): 29 s on 4 vCPUs (Intel Xeon).", "r²SCAN DFPT permittivity and Born charges with their ground state (4 atoms, 6×6×6 k-mesh, 10×10×10 k-mesh for the density and further k-points of its own for the field's response): 84 s on 4 vCPUs (AMD EPYC).", "r²SCAN+rVV10 single point with band energies, 2 runs (4 atoms, 6×6×6 k-mesh): 9 s (bands at 50 k-points) and 10 s (bands at 35 k-points) on 4 vCPUs (Intel Xeon).", "Together these used 8.8 vCPU-minutes."]}}